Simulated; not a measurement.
{"formula": "Co2PdPt8", "space_group": "C2/m", "property": "electric field gradients and quadrupole couplings", "method": {"name": "r²SCAN", "program": "our DFT code", "known_error": "These runs use our DFT code's usual PAW data, as the ground state did."}, "notes": ["The gradients are for atoms at rest. Vzz is the tensor's principal value of largest size. A coupling is the size of eQVzz/h, for the isotope's tabulated quadrupole moment Q (Stone, IAEA, INDC(NDS)-0833, 2021). A site's number counts its element's sites in the structure's order.", "Spin–orbit coupling is left out, which can move the gradients at and beside Pt. In our tests it moved some heavy elements' by next to nothing, and Bi's in Bi₂Se₃ by over half.", "The gradients are those of the magnetic state, whose order, uneven filling of the orbitals or slight distortion can give a site a gradient or an asymmetry that the structure's symmetry forbids. Where it makes a site's atoms differ, the largest is given. An NQR line leaves out the hyperfine field of that order, which would split it.", "The remaining notes are on the crystal's structure and ground state.", "r²SCAN puts the magnetic metals Cr, Fe and Co too low in energy beside many of their compounds, so one that has been made can seem unstable, most of all where that element is among its competing phases.", "r²SCAN can give a metal moments that are too large, or that the real one lacks, and can choose the wrong order."], "caution": "Some of these results are doubtful; see the notes after them.", "structure": {"cell": {"a": 14.081, "b": 3.856, "c": 6.15, "beta": 105.06}, "sites": [["Co", "4i", 0.2716, 0, 0.3651], ["Pd", "2a", 0, 0, 0], ["Pt", "4i", 0.098, 0, 0.4583], ["Pt", "4i", 0.1828, 0, 0.9146], ["Pt", "4i", 0.357, 0, 0.8012], ["Pt", "4i", 0.4508, 0, 0.2755]], "relaxed_in": "r²SCAN", "starting_structure": "a calculated one from the Alexandria database"}, "values": {"sites": {"Co": {"Vzz_1e21_V_per_m2": -3.88, "asymmetry": 0.07, "isotope": "59Co", "quadrupole_coupling_size_MHz": 39.4, "highest_NQR_line_MHz": 8.45}, "Pd": {"Vzz_1e21_V_per_m2": 1.37, "asymmetry": 0.08, "isotope": "105Pd", "quadrupole_coupling_size_MHz": 21.8, "highest_NQR_line_MHz": 6.54}, "Pt1": {"Vzz_1e21_V_per_m2": 4.25, "asymmetry": 0.07, "Vzz_axis": "at 28° to its shortest bond (to Co)"}, "Pt2": {"Vzz_1e21_V_per_m2": -3.02, "asymmetry": 0.71, "Vzz_axis": "at 42° to its shortest bond (to Pt)"}, "Pt3": {"Vzz_1e21_V_per_m2": -1.54, "asymmetry": 0.6, "Vzz_axis": "at 67° to its shortest bond (to Co)"}, "Pt4": {"Vzz_1e21_V_per_m2": -1.67, "asymmetry": 0.59, "Vzz_axis": "at 28° to its shortest bond (to Co)"}}}, "ground_state": {"method": "r²SCAN", "program": "our DFT code", "energy_above_hull_meV_per_atom": 23, "magnetic_order": "ferromagnetic"}, "notes_on_the_results": {"notes": ["At Pt3, a coarser mesh of k-points changes the gradient by 6%.", "By Löwdin's projections in our DFT code, Pt1's d orbitals hold 8.99 electrons, and dxy + dx²−y² − (dxz + dyz)/2 − dz² is −0.08, with z along the axis of Vzz; Pt2's d orbitals hold 8.96 electrons, and dxy + dx²−y² − (dxz + dyz)/2 − dz² is +0.02, with z along the axis of Vzz; Pt4's d orbitals hold 9.00 electrons, and dxy + dx²−y² − (dxz + dyz)/2 − dz² is −0.04, with z along the axis of Vzz. These counts move charge from anions to cations, so they compare only between sites with like neighbours, and to about 0.03 electron. A positive imbalance makes Vzz more positive, but uneven p orbitals, which aren't counted, often outweigh it.", "The gradient at Pd, Pt1, Pt2, Pt3 and Pt4 is what is left of large parts that cancel. In our repeats of gradients over 0.3 × 10²¹ V/m² that passed our other checks, our DFT code's and VASP's sizes differed by over a quarter at 3 of 36 sites of Pd.", "At Co and Pd, a coarser mesh of k-points may change the gradient by up to a quarter, or by 0.04 × 10²¹ V/m² where it is small.", "We haven't compared a gradient at Pt1, Pt2, Pt3 and Pt4 with measurement, so the known error doesn't cover it."]}, "run_times": {"this_property": ["Our DFT code, r²SCAN single point with electric field gradients (11 atoms, 1,280 k-points, spin-polarised): 4.3 min on 16 vCPUs (Intel Xeon).", "Our DFT code, r²SCAN single point with electric field gradients on a coarser k-mesh as a check (11 atoms, 600 k-points, spin-polarised): 87 s on 16 vCPUs (Intel Xeon).", "Our DFT code, r²SCAN single point, with its SCF unconverged (11 atoms, 588 k-points, spin-polarised): 4.8 min on 16 vCPUs (AMD EPYC).", "Our DFT code, r²SCAN single point (11 atoms, 588 k-points, spin-polarised): 4.5 min on 32 vCPUs (AMD EPYC).", "Together these used 5.2 vCPU-hours."]}}